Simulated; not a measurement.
{"formula": "Na2Y2NpSe6", "space_group": "C2/m", "property": "orbital make-up of the electronic states", "method": {"name": "r²SCAN+rVV10, with Löwdin's projections of the states", "program": "our DFT code", "known_error": "In our tests on 61 crystals, our DFT code and VASP agreed within 0.05 eV on a centre and 1 point on a share nine times in ten, but another choice of orbitals often changes a share by 10 to 60% of itself, and typically moves a centre by 0.1 eV, or by 0.3 for an early metal's d and 0.7 for a metal's p."}, "notes": ["Our DFT code projects the states on free atoms' orbitals, made orthogonal by Löwdin's method, and our own script averages over energy, so counts and shares are approximate.", "A shell's centre is the mean energy of the middle 80% of its filled states, over all its element's atoms, and its marks are the means around their 10% and 90% points. Its count includes its share of the bonds, so a formally empty shell has one too.", "In reality the 5f states of Np are much changed by spin–orbit coupling and by correlation, which are left out, so their figures are only a rough guide.", "The shares of the highest filled and the lowest empty state are means over any states that are degenerate with them. Those within 0.3 eV can differ, since a flatter band nearby can outweigh that state.", "The rest of the states lies in shells that aren't named, such as most elements' outer s, or in no orbital, as between the atoms. Most metals' empty p shells aren't projected on, so their neighbours' counts and shares take in part of that weight.", "The d shells of Y and Np are wide enough to take in part of the neighbours' states, so their weight in the filled states can be too high.", "These states are calculated without spin–orbit coupling, which would split Se 4p.", "The remaining notes are on the crystal's structure and ground state.", "A partly filled 5f shell has several states in r²SCAN, and a calculation can end in one that is up to 0.1 eV per atom above the lowest, with another gap and another ranking of the magnetic orders.", "The ground state's moments on neptunium are the spins alone, without the orbital moments that spin–orbit coupling brings. The real moments on neptunium, and their order, may be quite different, or they may vanish.", "r²SCAN puts the filled 5f levels of neptunium too high and the empty ones too low, so the real gap may be much wider than r²SCAN's.", "With spin–orbit coupling a gap in r²SCAN+rVV10 is usually too narrow, so it needn't be nearer the real one than the gap without.", "r²SCAN+rVV10 can choose the wrong magnetic order, or give one to a crystal that really has none."], "caution": "The crystal's structure or ground state is in some doubt; see the notes after the results.", "values": {"filled_shells": {"Y 4d": {"electrons_per_atom": 1.8, "centre_eV": null, "lower_mark_eV": null, "upper_mark_eV": -0.9}, "Np 6d": {"electrons_per_atom": 2.3, "centre_eV": null, "lower_mark_eV": null, "upper_mark_eV": -1.3}, "Np 5f": {"electrons_per_atom": 3.9, "centre_eV": -0.47, "lower_mark_eV": -1.5, "upper_mark_eV": -0.1}, "Se 4p": {"electrons_per_atom": 4.7, "centre_eV": -1.56, "lower_mark_eV": -2.8, "upper_mark_eV": -0.5}}, "shares_within_0.3_eV_of_the_valence_band_top_percent": {"Np 5f": 61, "Se 4p": 36, "Y 4d": 2, "the rest": 1}, "shares_within_0.3_eV_of_the_conduction_band_bottom_percent": {"Np 5f": 77, "Se 4p": 14, "Y 4d": 6, "the rest": 2}, "shares_of_the_highest_filled_state_percent": {"Np 5f": 63, "Se 4p": 33, "Y 4d": 2, "the rest": 2}, "shares_of_the_lowest_empty_state_percent": {"Np 5f": 80, "Y 4d": 10, "Se 4p": 7, "the rest": 2}}, "structure": {"cell": {"a": 7.133, "b": 12.327, "c": 7.25, "beta": 109.17}, "sites": [["Na", "4g", 0, 0.1684, 0], ["Y", "4h", 0, 0.3339, 0.5], ["Np", "2c", 0, 0, 0.5], ["Se", "4i", 0.2511, 0, 0.2694], ["Se", "8j", 0.2414, 0.1654, 0.7308]], "relaxed_in": "r²SCAN+rVV10", "starting_structure": "a calculated one from the Alexandria database"}, "ground_state": {"method": "r²SCAN+rVV10", "program": "our DFT code", "energy_above_hull_meV_per_atom": 35, "magnetic_order": "antiferromagnetic"}, "notes_on_the_results": {"notes": ["Part of Y 4d lies far down, among the s bands, which pull its lower mark down to −10.2 eV, and can pull its centre too, which comes out at −2.53 eV, so neither is given as a value.", "Part of Np 6d lies far down, among the s bands, which pull its lower mark down to −11.7 eV, and can pull its centre too, which comes out at −3.34 eV, so neither is given as a value.", "Energies are from the valence-band top, and states are counted down to −12 eV, or −17 for Y 4d, Np 6d and Se 4p. A shell may have gaps between its marks, so its centre is a mean and needn't be a level. Weight in a distant band can pull a mark far out, and the centre too.", "The remaining notes are on the crystal's structure and ground state.", "The spins lie 7.1 Å or more apart and hardly couple, so they would be paramagnetic at all but the lowest temperatures.", "The ground state's band edges weren't searched for again with spin–orbit coupling, so its gap with that may be too wide."]}, "run_times": {"this_property": ["Our DFT code, r²SCAN+rVV10 single point with density of states (22 atoms, 36 k-points, 288-point k-mesh for the density of states, spin-polarised): 1.7 min on 16 vCPUs (AMD EPYC)."]}}